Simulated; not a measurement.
{"formula": "CsLiUCl6", "space_group": "P312", "property": "band gap", "method": {"name": "HSE06, without phonons or spin–orbit coupling", "program": "dft", "known_error": "We have no test on such magnets, and in our tests on four magnetic dioxides of actinides HSE06 missed the measured gap by 0.3 eV on average."}, "notes": ["HSE06's band edges were sought on its k-mesh, at points where the ground state's bands lie at or near their edges, and where its own levels pointed to a narrower gap. So a place that symmetry doesn't fix is usually taken from those bands, and is only rough.", "Spin–orbit coupling, which is left out, splits a partly filled f shell, and may change this gap markedly.", "Coordinates of k are in the reciprocal axes of the conventional cell.", "The remaining notes are on the crystal's structure and ground state.", "The ground state's moments on uranium are the spins alone, without the orbital moments that spin–orbit coupling brings. The real moments on uranium, and their order, may be quite different, or they may vanish.", "r²SCAN+U can choose the wrong magnetic order, or give one to a crystal that really has none."], "caution": "The crystal's structure or ground state is in some doubt; see the notes after the results.", "structure": {"cell": {"a": 6.77, "c": 7.887}, "sites": [["Cs", "1a", 0, 0, 0], ["Li", "1d", "1/3", "2/3", 0.5], ["U", "1f", "2/3", "1/3", 0.5], ["Cl", "6l", 0.3693, -0.0033, 0.3076]], "relaxed_in": "r²SCAN+U (U = 1 eV on uranium)", "starting_structure": "a calculated one from the Alexandria database"}, "values": {"band_gap_eV": 3.3, "gap_type": "direct", "valence_top_at": "near k = (0.33, 0.33, 0.09)", "conduction_bottom_at": "near k = (0.33, 0.33, 0.09)", "least_direct_gap_eV": 3.3, "band_gap_with_spin_orbit_eV": null, "sizes_of_the_largest_moments_within_atomic_spheres_μB": {"U": 1.87}}, "ground_state": {"method": "r²SCAN+U", "program": "dft", "energy_above_hull_meV_per_atom": 18, "band_gap_eV": 1.9, "band_gap_with_spin_orbit_eV": 1.53, "magnetic_order": "ferromagnetic", "kind_of_order_is_decided_in_this_method": false}, "notes_on_the_results": {"notes": ["Both edges belong to the majority spin.", "HSE06 with spin–orbit coupling isn't set up here for magnets. The change that the coupling makes in r²SCAN+U would leave a gap of 2.93 eV, but what it does to this partly filled shell there needn't hold in HSE06.", "The remaining notes are on the crystal's structure and ground state.", "The magnetic order is undecided, since the lowest states are too close to rank with confidence."]}, "run_times": {"this_property": ["HSE06 single point with band energies, 2 runs (9 atoms, 3×3×3 k-mesh, bands at 5 k-points, spin-polarised): 2.2 to 2.3 min each on 16 vCPUs (Intel Xeon).", "PBEsol+U single point, 2 runs (9 atoms, 12 k-points, spin-polarised): 11 to 15 s each on 4 vCPUs (Intel Xeon).", "PBEsol+U search for the lowest filling of the orbitals (9 atoms, 12 k-points, spin-polarised, light settings): 29 s on 4 vCPUs (Intel Xeon).", "Together these used 75 vCPU-minutes."]}}